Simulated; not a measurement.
{"formula": "TlAg2CrF8", "space_group": "P2/m", "property": "altermagnetism and spin splitting", "method": {"name": "r²SCAN+U (U = 1 eV on Cr)", "program": "dft", "known_error": "Its classing of a given order agreed with a second analysis for all 137 antiferromagnets in our tests, so it is as sure as the calculated order and structure."}, "notes": ["These values belong to the calculated collinear order, which may well not be the real one, and another order would have others.", "In the calculated order, spins are opposed in all of the Cr–Cr pairs at 5.15 Å and in none at 5.37 Å. The real crystal's pattern can be another.", "The values leave out spin–orbit coupling.", "The remaining notes are on the crystal's structure and ground state.", "In our tests on five chlorides and bromides, the gap in r²SCAN with a U was up to 1.5 eV too narrow. We have tested no fluoride, whose gap may be several eV too narrow.", "r²SCAN+U can choose the wrong magnetic order, or give one to a crystal that really has none."], "caution": "The crystal's structure or ground state is in some doubt; see the notes after the results.", "structure": {"cell": {"a": 5.145, "b": 6.639, "c": 5.367, "beta": 91.32}, "sites": [["Tl", "1a", 0, 0, 0], ["Ag", "2l", 0.5, 0.2716, 0.5], ["Cr", "1b", 0, 0.5, 0], ["F", "2m", 0.3102, 0, 0.2581], ["F", "2n", 0.2882, 0.5, 0.222], ["F", "4o", 0.1523, 0.282, 0.811]], "relaxed_in": "r²SCAN+U (U = 1 eV on Cr)", "starting_structure": "a calculated one from the Alexandria database"}, "values": {"is_altermagnet": false, "largest_spin_moment_within_a_sphere_μB": 2.38}, "ground_state": {"method": "r²SCAN+U", "program": "dft", "energy_above_hull_meV_per_atom": 48, "magnetic_order": "antiferromagnetic", "kind_of_order_is_decided_in_this_method": false}, "notes_on_the_results": {"notes": ["It isn't an altermagnet, since a translation takes one spin's atoms to the other's, which makes the two spins' bands the same at every k-point. None of the orders that were searched is one.", "The remaining notes are on the crystal's structure and ground state.", "The magnetic order is undecided, since the lowest states are too close to rank with confidence.", "The gap depends on the order: in r²SCAN+U and on the same k-points, another state, with a net moment of 3.0 μB per formula unit, has a gap that is 0.13 eV narrower."]}}